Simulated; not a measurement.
{"formula": "PbSe", "space_group": "Fm-3m", "property": "a dopant's or impurity's charge states, levels and formation energy", "of": {"defect": "interstitial As"}, "series": ["Guests between the atoms in PbSe (Fm-3m)", "As between the atoms in different crystals"], "results": {"r²SCAN+rVV10": {"method": {"name": "r²SCAN+rVV10 supercell at one k-point, searched from several starting structures in PBEsol, corrected for its size, and set against HSE06's band edges, with the energies of the states that are stable or nearly so from a larger supercell of 128 atoms at four k-points", "program": "VASP 6.6.1 for the supercells and the alignment of the band edges, and our DFT code for the host's permittivities, gap in HSE06 and competing phases, with our own scripts for the search, the relaxations and the size correction", "known_error": "As it's run here, against 10 measured levels of interstitials (all in Si or Ge), this method was 0.08 eV off on average, or 7% of the gap (18% at worst), where guessing mid-gap is 27% off. Any that it didn't find in the gap (2) count as at its edge. That passed our mark. For impurities of all sorts it missed our pass mark in Ge, since it lacked over a fifth of the levels and it often mistook the change from one guest to another: 29 levels were 24% of the gap off on average, and mostly too high. The tests of the method as it's run here weren't blind: the calculation, and our rules for which values count, were refined after results on those cases had been seen, though nothing was fitted to them. Formation energies were checked only for 8 interstitial 3d metals in Si, and were 0.43 eV (16%) from measured ones on average, and mostly too low.", "formation_energies": "They are VASP's, all lowered by 0.03 eV, which is our DFT code's difference from it on single points at a charge of +1, each with its own elements. That is because VASP's PAW files here are lighter."}, "values": {"host_band_gap_in_HSE06_eV": 0.72, "stable_charges": [3, 1, -1], "further_charges_may_be_stable": true, "transition_levels": [{"charges": "+3/+1", "above_valence_band_eV": 0.14, "below_conduction_band_eV": 0.58}, {"charges": "+1/-1", "above_valence_band_eV": 0.4, "below_conduction_band_eV": 0.32}], "formation_energy_with_fermi_level_at_valence_band_top_eV": {"+3": 1.97, "+2": 2.18, "+1": 2.25, "0": 2.71, "-1": 3.06}, "formation_energy_with_fermi_level_in_mid_gap_eV": 2.61, "growth_for_these_energies": {"favours_the_defect": "most", "chemical_potentials_from_elements_at_0_K_eV": {"As": 0.0}, "in_equilibrium_with": ["elemental As"]}}, "bader_charges": {"method": "Bader's partition of r²SCAN+rVV10's density in our DFT code, on VASP's structures and spins, in units of e. They are usually much smaller than formal charges.", "by_the_cell's_charge": {"+3": {"guest": 0.45, "nearest_neighbours": [{"element": "Pb", "count": 2, "mean_charge": 0.91, "in_the_perfect_crystal": 0.96}, {"element": "Se", "count": 4, "mean_charge": -0.75, "in_the_perfect_crystal": -0.96}]}, "+1": {"guest": 0.1, "nearest_neighbours": [{"element": "Pb", "count": 1, "mean_charge": 0.79, "in_the_perfect_crystal": 0.96}, {"element": "Se", "count": 3, "mean_charge": -0.8, "in_the_perfect_crystal": -0.96}]}, "−1": {"guest": -0.35, "nearest_neighbours": [{"element": "Pb", "count": 3, "mean_charge": 0.84, "in_the_perfect_crystal": 0.96}, {"element": "Se", "count": 1, "mean_charge": -0.66, "in_the_perfect_crystal": -0.96}]}}}, "second_code": {"method": "Our DFT code repeated the stable states in r²SCAN+rVV10 as single points on VASP's structures and spins, with its own PAW files and its own energies of the elements. It then searched each for a lower electronic state, with the spin free and the atoms held. The structures, the band edges, any change in a larger supercell and any hydrogen-like estimate are taken from the first calculation, so those aren't checked.", "levels_above_valence_band": {"(+3/+1)": {"VASP_eV": 0.14, "dft_eV": 0.14, "difference_as_percent_of_the_gap": 0.0}, "(+1/−1)": {"VASP_eV": 0.4, "dft_eV": 0.39, "difference_as_percent_of_the_gap": -1.4}}, "formation_energy_from_the_elements_in_mid_gap": {"VASP_eV": 2.64, "dft_eV": 2.61, "difference_as_percent": -1.1}, "search_by_charge": {"+3": "It found no state more than 0.05 eV lower.", "+1": "It found no state more than 0.05 eV lower.", "−1": "It found no state more than 0.05 eV lower."}}, "g0w0": {"method": "Our DFT code ran G₀W₀ from r²SCAN, without spin–orbit coupling, on the host's own cell, with a k-mesh of 4×4×4, and on the defect's closed shells, with the supercell's 54 sites and one k-point. A closed shell's quasiparticle gives the level with the atoms held, and our own code corrects that for the cell's size, taking its charge as a point. VASP's energy of the relaxation that follows is added where an electron leaves, and subtracted where one arrives. A level that takes several electrons at once is the mean of its steps. These levels weren't converged in the cell's size or checked against measurements, and a d or f level can depend strongly on the functional from which G₀W₀ starts.", "host's_gap_eV": 0.86, "levels": {"(+1/−1)": {"r²SCAN+rVV10's_level_as_percent_of_HSE06's_gap": 56, "G₀W₀'s_level_above_its_valence_band_eV": 0.5, "as_percent_of_its_gap": 58, "steps": [{"from_charge": 1, "to_charge": 0, "G₀W₀'s_level_with_the_atoms_held_eV": 1.13, "r²SCAN+rVV10's_relaxation_energy_eV": 0.56, "change_in_a_larger_supercell_eV": 0.02}, {"from_charge": -1, "to_charge": 0, "G₀W₀'s_level_with_the_atoms_held_eV": 0.33, "r²SCAN+rVV10's_relaxation_energy_eV": 0.15, "change_in_a_larger_supercell_eV": -0.06}]}}}}, "HSE06": {"method": {"name": "HSE06 supercell at one k-point, with the atoms relaxed from where r²SCAN+rVV10 left them after a search in PBEsol, and corrected for its size, with r²SCAN+rVV10's changes of energy in a larger supercell of 128 atoms at four k-points", "program": "Our DFT code, after the semilocal runs in VASP 6.6.1, with our own scripts for the search, the relaxations and the size correction", "known_error": "As it's run here, against 9 measured levels of interstitials (all in Si or Ge), this method was 0.13 eV off on average, or 12% of the gap (28% at worst), where guessing mid-gap is 26% off. Any that it didn't find in the gap (2) count as at its edge. That missed our pass mark, since it lacked over a fifth of the levels. It gave no value for 1 more. For impurities of all sorts it missed our pass mark in Ge, since it lacked over a fifth of the levels and it often mistook the change from one guest to another: 30 levels were 24% of the gap off on average, and mostly too high. The tests of the method as it's run here weren't blind: the calculation, and our rules for which values count, were refined after results on those cases had been seen, though nothing was fitted to them."}, "values": {"host_band_gap_eV": 0.72, "stable_charges": [3, 1, -1], "further_charges_may_be_stable": true, "transition_levels": [{"charges": "+3/+1", "above_valence_band_eV": 0.2, "below_conduction_band_eV": 0.52}, {"charges": "+1/-1", "above_valence_band_eV": 0.41, "below_conduction_band_eV": 0.31}]}}, "DD-RSH-CAM": {"method": {"name": "DD-RSH-CAM supercell at one k-point, with the atoms relaxed from where r²SCAN+rVV10 left them after a search in PBEsol, and corrected for its size, with r²SCAN+rVV10's changes of energy in a larger supercell of 128 atoms at four k-points", "program": "Our DFT code, after the semilocal runs in VASP 6.6.1, with our own scripts for the search, the relaxations and the size correction", "known_error": "As it's run here, against 9 measured levels of interstitials (all in Si or Ge), this method was 0.23 eV off on average, or 20% of the gap (54% at worst), and mostly too high, where guessing mid-gap is 26% off. Any that it didn't find in the gap (2) count as at its edge. That missed our pass mark, since it lacked over a fifth of the levels. It gave no value for 1 more. For impurities of all sorts it missed our pass mark in Ge, since it lacked over a fifth of the levels and it often mistook the change from one guest to another: 30 levels were 23% of the gap off on average, and mostly too high. The tests of the method as it's run here weren't blind: the calculation, and our rules for which values count, were refined after results on those cases had been seen, though nothing was fitted to them."}, "values": {"host_band_gap_eV": 0.54, "stable_charges": [3, 1, -1], "further_charges_may_be_stable": true, "transition_levels": [{"charges": "+3/+1", "above_valence_band_eV": 0.08, "below_conduction_band_eV": 0.45}, {"charges": "+1/-1", "above_valence_band_eV": 0.31, "below_conduction_band_eV": 0.23}]}}}, "formation_energy_from_the_elements_in_mid_gap": {"about": "The guest comes from its element at 0 K, and any atom that it replaces returns to its own, so no compound limits their chemical potentials. The Fermi level is in the middle of HSE06's gap, and each method has its own lowest charge there. The elements have r²SCAN's structures and magnetic orders in each method, but for weak moments and moves worth under 0.05 eV, and any change that r²SCAN found in a larger supercell is added in each. Unless it's noted otherwise, the r²SCAN and rev-vdW-DF2 values are VASP's, shifted by our DFT code's difference from it on single points in r²SCAN. The HSE06 value comes from the same code and supercells as its levels, with no dispersion forces. The rev-vdW-DF2 value comes from single points in VASP on r²SCAN's structures and spins, at each charge within 0.5 eV of the lowest in r²SCAN. HSE06's and rev-vdW-DF2's formation energies haven't been checked against measurements.", "r²SCAN+rVV10": {"program": "VASP, shifted towards our DFT code", "charge": 1, "energy_eV": 2.61}, "HSE06": {"program": "our DFT code", "charge": 1, "energy_eV": 2.66, "by_charge_with_fermi_level_at_valence_band_top_eV": {"+3": 1.9, "+1": 2.3, "−1": 3.13}}, "rev-vdW-DF2": {"program": "VASP, shifted towards our DFT code", "charge": 1, "energy_eV": 2.4}, "agreement": {"on_the_sign": "they agree", "spread_eV": 0.26, "spread_as_percent_of_the_mean_size": 10}}, "explaining_quantities": {"about": "These are for the first supercell, and the charges that came out stable, except those whose energy is only an estimate. Each functional relaxes from the last one's structure, and stops once it's predicted to gain under 8 meV more (16 in r²SCAN, after its first step), so distances may be a few hundredths of an Å off its own minimum, or still the last one's. One k-point can split bonds that should be equal, by as much as 6% for a soft centre in a narrow gap, and so a splitting of that size doesn't show a real distortion. A guest's move off its site may be false too. Orbitals are Kohn–Sham ones at the supercell's one k-point, which misses the band edges, and count from that functional's own valence-band top with no correction for the cell's charge, so they aren't transition levels. The nearest atoms needn't all be bonded.", "host_band_edges_on_r²SCAN+rVV10's_structure_with_the_mean_potentials_aligned": {"r²SCAN+rVV10": {"valence_band_top_eV": 0.0, "conduction_band_bottom_eV": 0.57}, "HSE06": {"valence_band_top_eV": -0.12, "conduction_band_bottom_eV": 0.6}}, "host_static_permittivity_in_r²SCAN_principal_values": [215.4, 215.4, 215.4], "r²SCAN+rVV10": {"moments_and_shares": "within VASP's atomic spheres", "by_charge": {"+3": {"nearest_atoms_Å": {"Se": [2.54, 2.57, 2.61, 2.66], "Pb": [2.94, 2.97]}, "largest_move_of_a_host_atom_Å": 0.5, "the_cell's_moment_μB": 0, "highest_filled_orbital": {"eV": -0.32, "percent_on_the_guest": 1}, "lowest_empty_orbital": {"eV": 0.68, "percent_on_the_guest": 16}}, "+1": {"nearest_atoms_Å": {"Se": [2.56, 2.57, 2.7], "Pb": [2.79, 3.2, 3.2]}, "largest_move_of_a_host_atom_Å": 1.02, "the_cell's_moment_μB": 0, "highest_filled_orbital": {"eV": -0.07, "percent_on_the_guest": 14}, "lowest_empty_orbital": {"eV": 0.85, "percent_on_the_guest": 10}}, "-1": {"nearest_atoms_Å": {"Se": [2.32], "Pb": [2.78, 2.79, 2.8]}, "largest_move_of_a_host_atom_Å": 1.08, "the_cell's_moment_μB": 0, "highest_filled_orbital": {"eV": 0.22, "percent_on_the_guest": 17}, "lowest_empty_orbital": {"eV": 0.96, "percent_on_the_guest": 1}}}}, "HSE06": {"moments_and_shares": "Hirshfeld's and Voronoi's, in our DFT code", "by_charge": {"+3": {"nearest_atoms_Å": {"Se": [2.46, 2.48, 2.61, 2.68], "Pb": [2.97, 2.98]}, "largest_move_of_a_host_atom_Å": 0.51, "the_cell's_moment_μB": 0, "highest_filled_orbital": {"eV": -0.36, "percent_on_the_guest": 2}, "lowest_empty_orbital": {"eV": 1.02, "percent_on_the_guest": 7}}, "+1": {"nearest_atoms_Å": {"Se": [2.54, 2.55, 2.66], "Pb": [2.77]}, "largest_move_of_a_host_atom_Å": 1.0, "the_cell's_moment_μB": 0, "highest_filled_orbital": {"eV": -0.1, "percent_on_the_guest": 15}, "lowest_empty_orbital": {"eV": 1.05, "percent_on_the_guest": 5}}, "-1": {"nearest_atoms_Å": {"Se": [2.32], "Pb": [2.78, 2.79, 2.8]}, "largest_move_of_a_host_atom_Å": 1.09, "the_cell's_moment_μB": 0, "highest_filled_orbital": {"eV": 0.17, "percent_on_the_guest": 19}, "lowest_empty_orbital": {"eV": 1.12, "percent_on_the_guest": 1}}}}, "DD-RSH-CAM": {"moments_and_shares": "Hirshfeld's and Voronoi's, in our DFT code", "by_charge": {"+3": {"nearest_atoms_Å": {"Se": [2.5, 2.52, 2.6, 2.66], "Pb": [2.96, 2.97]}, "largest_move_of_a_host_atom_Å": 0.51, "the_cell's_moment_μB": 0, "highest_filled_orbital": {"eV": -0.41, "percent_on_the_guest": 1}, "lowest_empty_orbital": {"eV": 0.82, "percent_on_the_guest": 8}}, "+1": {"nearest_atoms_Å": {"Se": [2.54, 2.55, 2.67], "Pb": [2.8]}, "largest_move_of_a_host_atom_Å": 1.01, "the_cell's_moment_μB": 0, "highest_filled_orbital": {"eV": -0.18, "percent_on_the_guest": 14}, "lowest_empty_orbital": {"eV": 0.87, "percent_on_the_guest": 6}}, "-1": {"nearest_atoms_Å": {"Se": [2.32], "Pb": [2.79, 2.8, 2.8]}, "largest_move_of_a_host_atom_Å": 1.09, "the_cell's_moment_μB": 0, "highest_filled_orbital": {"eV": 0.1, "percent_on_the_guest": 18}, "lowest_empty_orbital": {"eV": 0.95, "percent_on_the_guest": 1}}}}}, "structure": {"host": {"relaxed_in": "r²SCAN+rVV10", "relaxed_by": "our DFT code", "cell": {"a": 6.141}, "sites": [["Pb", "4a", 0, 0, 0], ["Se", "4b", 0.5, 0.5, 0.5]], "starting_structure": "a measured one from the Crystallography Open Database"}, "defect_in_r²SCAN+rVV10": {"supercell_vectors_Å": [[9.211, 0.0, -9.211], [0.0, 9.211, -9.211], [9.211, 9.211, 0.0]], "the_16_nearest_atoms_from_the_guest_by_charge_Å": {"+3": [["Se", 1.3, -1.75, 1.3], ["Se", -1.35, -1.72, -1.34], ["Se", 1.69, 1.0, -1.73], ["Se", -1.75, 1.03, 1.71], ["Pb", 1.77, 1.5, 1.8], ["Pb", -1.83, 1.48, -1.8], ["Pb", 1.78, -2.14, -1.8], ["Pb", -1.82, -2.12, 1.8], ["Pb", 1.56, 4.21, -1.6], ["Pb", -1.63, 4.21, 1.58], ["Se", 1.46, 4.33, 1.49], ["Se", -1.55, 4.34, -1.53], ["Se", 4.56, 1.17, 1.52], ["Se", 1.49, 1.17, 4.59], ["Se", -1.58, 1.17, -4.61], ["Se", -4.64, 1.17, -1.55]], "+1": [["Se", -2.01, 1.1, 1.15], ["Se", 1.19, 1.05, -2.02], ["Se", 1.2, -2.12, 1.14], ["Pb", 1.7, 1.46, 1.66], ["Pb", -2.15, 0.89, -2.2], ["Pb", -2.04, -2.24, 1.04], ["Pb", 1.11, -2.24, -2.06], ["Se", -2.07, -2.25, -2.11], ["Se", 1.07, 4.22, 1.04], ["Se", 0.95, 0.88, 4.4], ["Se", 4.44, 0.88, 0.9], ["Pb", -1.96, 4.09, 1.04], ["Pb", 1.09, 4.07, -1.99], ["Pb", -2.01, 0.9, 4.17], ["Pb", 4.21, 0.89, -2.05], ["Pb", 1.1, -2.14, 4.21]], "-1": [["Se", -1.39, -1.29, 1.34], ["Pb", 2.55, -0.81, 0.76], ["Pb", -0.82, -0.79, -2.55], ["Pb", -0.91, 2.53, 0.79], ["Se", 2.44, -0.68, -2.43], ["Se", 2.45, 2.42, 0.71], ["Se", -0.7, 2.46, -2.44], ["Pb", 2.3, 2.35, -2.36], ["Pb", -0.64, -3.99, 0.63], ["Pb", -0.72, -0.64, 4.04], ["Pb", -4.09, -0.64, 0.7], ["Se", -3.77, -0.67, -2.28], ["Se", 2.29, -0.69, 3.76], ["Se", -0.72, -3.8, -2.34], ["Se", 2.36, -3.83, 0.73], ["Se", -0.74, 2.42, 3.81]]}}}, "notes": {"on all the methods": ["Charges from +3 to −3 were calculated, in a supercell of 54 atoms whose images lie 13.0 Å apart. There, at one mean-value k-point, away from Γ, VASP relaxed 160 defect structures with PBEsol, and then, with r²SCAN+rVV10, the best at each charge that the defect held. A relaxation stops, often at its first step in the second functional, once it is predicted to gain under 4 meV more in the first or 8 meV in the second (16 after its first step), and that gain is counted. One that runs out of steps may have up to 50 meV left. The size correction (after Kumagai and Oba) uses a static permittivity of over 200. Of the structures in PBEsol, 120 began from random places, at charges of +3, +2, +1, 0 and −1. An earlier best structure at each such charge was also relaxed further in PBEsol, towards a tolerance of 0.2 meV. Where PBEsol left other forms near the best there, the lowest few were relaxed in r²SCAN+rVV10 too. Last, nine in PBEsol began from the best structure of a nearby charge. That stage found no clearly lower state that is counted. Since the first supercell's size can decide between close structures, nine more of them, at charges of +1, 0 and −1, were relaxed in r²SCAN+rVV10 in a larger one too. Of those, one gave no usable energy. No clearly lower state came of that.", "Only its likeliest places and some random ones were calculated, so a lower one may have been missed.", "A guest that takes a host atom's site, and leaves that atom between the others, can count as this defect too, but the search often misses such forms. The values aren't compared with those of the two as separate defects, which may cost less.", "Only the nearest neighbours are listed, so longer bonds may be left out.", "Every value leaves out spin–orbit coupling, which in r²SCAN+rVV10 narrows the host's gap by 0.54 eV (95%).", "The host was relaxed with its symmetry kept. On a coarser k-mesh that both codes took, VASP's gap with the supercell's PAW files differs from our DFT code's in HSE06 by +0.020 eV (+2.7%), and in DD-RSH-CAM by +0.061 eV (+11.4%). The conduction-band bottom is set by our DFT code's gap, so depths below it from VASP's cells would change by as much against VASP's own.", "DD-RSH-CAM's share of exact exchange comes from the electronic permittivity in r²SCAN, and wasn't made self-consistent. Fitted to the screening in the random-phase approximation on r²SCAN's bands, its inverse range is 1.19 Å⁻¹.", "Spin–orbit coupling closes the host's gap in r²SCAN, or nearly does, and may invert its bands, so that gap's change may understate how far the edges move.", "The search can still miss a lower structure. In 91 settled defects of a random sample, twelve further random starting structures at each charge that they held lowered the least energy at some Fermi level by over 0.1 eV in 11, in r²SCAN's first supercell. The median of those falls was 0.4 eV (17% of the gap), and the largest 1.9 eV. Counting unstable charges too, 27 of 424 states fell by over 0.1 eV. This record's search had one more round than was tested there, and how often that still misses a structure wasn't measured.", "To scale any error here, 0.1 eV is 14% of this crystal's gap in HSE06. The tests and other runs of ours that the methods' notes cite mostly used earlier builds of the programs."], "on r²SCAN+rVV10": ["Aligned by the mean electrostatic potential, HSE06's valence-band top lies 0.12 eV below r²SCAN+rVV10's, and its conduction-band bottom 0.03 eV above r²SCAN+rVV10's, whose gap is 0.57 eV with the supercell's settings. Unless it is said below, a deep level stays put while those edges move, so its depth changes by that edge's shift.", "With r²SCAN+rVV10, VASP also relaxed the states that are stable or nearly so in a larger supercell, of 128 atoms whose images lie 17.4 Å apart, and corrected them likewise. That changed their energies by +0.12 eV at +3, +0.12 eV at +2, +0.20 eV at +1, +0.22 eV at 0 and +0.16 eV at −1. In that cell they and the perfect crystal were last relaxed with four k-points in place of one, which by itself changed their energies by up to 0.05 eV, except that a state with a trapped or a widely spread carrier kept one, and takes that change from a state without it. The results include those changes, while the structures and the relaxation that follows a capture are the first cell's. Any other charge takes the change of the nearest one that was repeated. Counting from the valence-band top, the first cell alone gave (+3/+1) at 0.10 eV; (+1/−1) at 0.42 eV. A still larger cell might move the formation energy by up to as much again, either way.", "The level (+3/+1) takes more than one electron at once, but there the charge +2 lies 0.06 eV higher, so near that a negative U isn't shown. The level (+1/−1) takes more than one electron at once, but there the charge 0 lies 0.06 eV higher, so near that a negative U isn't shown.", "At a charge of −1, it has 1 Se at 2.32 Å and 3 Pb at 2.79 Å, and one Se atom has moved 1.1 Å away from it. At a charge of +1, it has 3 Se at 2.56 to 2.70 Å and 1 Pb at 2.79 Å, and one Pb atom has moved 1.0 Å away from it. At a charge of +3, it has 4 Se at 2.54 to 2.66 Å and 2 Pb at 2.94 to 2.97 Å.", "At a charge of 0 the defect can capture an electron from the conduction-band bottom, which frees 0.38 eV. The atoms then move, by 3.6 amu^½ Å in mass-weighted distance, and give 0.15 eV to phonons, so the emission peaks at 0.22 eV. Of that relaxation, 0.06 eV is the correction for the cell's size, mostly for the ions' polarisation beyond it. The motion and its forces are only those within the cell. By the forces that set off that motion, the phonons' mean energy is 13 meV, and so the Huang–Rhys factor is 11. That makes the band 0.11 eV wide at half its height in the cold, and 0.21 eV at 300 K. The two states' parabolas cross 0.08 eV up, which is the classical barrier to capture without light. Any error in HSE06's gap passes into these energies. This capture is at the level (0/−1), 0.34 eV above the valence-band top and 0.38 eV below the conduction-band bottom. That isn't among the levels above, since the state at a charge of 0 misses being stable by 0.06 eV where it comes nearest. In that state, with one unpaired electron, it has 1 Se at 2.30 Å, and one Se atom has moved 1.0 Å away from it. Stiff modes rule the phonons' mean energy, so the Huang–Rhys factor is a lower bound. In our tests of an earlier version of this method in GaN, emission peaks were 0.15 to 0.9 eV too low, or 4 to 26% of its gap.", "That near the valence-band top, and at so high a charge, (+3/+1) may not lie in the gap at all, given the error of the correction for the cell's size. The search stops at a charge of +3, though the defect may have more electrons to lose. So a level may be missing, and the formation energy too high where the Fermi level is low.", "The chemical potentials rest on energies at 0 K in r²SCAN+rVV10, by our DFT code, of the elements, the host and any competing phases, each relaxed within its symmetry and searched for lower magnetic states in small cells. Those phases were picked from lists of known and predicted crystals by earlier calculations and learned potentials' estimates, so one may have been missed. Unmeasured cells that seem to be only the host with a little of the guest weren't counted."], "on HSE06": ["Our DFT code then relaxed the perfect cell and six of the defect's structures in HSE06, on the same lattice but without dispersion forces. The perfect cell's atoms hardly moved. The valence-band top is the perfect cell's highest level, moved by HSE06's step from its k-point to the true top, and the gap of 0.7 eV is HSE06's by our DFT code.", "At each structure's end our DFT code searched for a lower electronic state, with the net spin free. The atoms were held in that search, so it can miss a state that is lower only once they have moved. For the states that count it found none more than 0.03 eV lower.", "With r²SCAN+rVV10, VASP also relaxed the states that are stable or nearly so in a larger supercell, of 128 atoms whose images lie 17.4 Å apart, and corrected them likewise. That changed their energies by +0.12 eV at +3, +0.12 eV at +2, +0.20 eV at +1, +0.22 eV at 0 and +0.16 eV at −1. In that cell they and the perfect crystal were last relaxed with four k-points in place of one, which by itself changed their energies by up to 0.05 eV, except that a state with a trapped or a widely spread carrier kept one, and takes that change from a state without it. HSE06 wasn't run in that cell, and its energies at those charges are given the same changes. Any other charge takes the change of the nearest one that was repeated.", "As the Fermi level rises through the gap, the defect's charge goes from +3 to +1, then −1. (+3/+1) lies 0.20 eV above the valence-band top and 0.52 eV below the conduction-band bottom. It takes more than one electron at once, but there the charge +2 lies 0.04 eV higher, so near that a negative U isn't shown. (+1/−1) lies 0.41 eV above the valence-band top and 0.31 eV below the conduction-band bottom. It takes more than one electron at once (negative U), and there the charge 0 lies 0.10 eV higher.", "Counting from the valence-band top, the study from r²SCAN+rVV10's energies, in the same gap, has (+3/+1) at 0.14 eV; (+1/−1) at 0.40 eV.", "At a charge of −1, it has 1 Se at 2.32 Å and 3 Pb at 2.79 Å, and one Se atom has moved 1.1 Å away from it. At a charge of +1, it has 3 Se at 2.54 to 2.66 Å and 1 Pb at 2.77 Å, and one Pb atom has moved 1.0 Å away from it. At a charge of +3, it has 4 Se at 2.46 to 2.68 Å and 2 Pb at 2.98 Å.", "The defect's own relaxation in HSE06 gained 0.04 eV at +3, 0.01 eV at +2, 0.01 eV at +1, 0.01 eV at 0 and 0.01 eV at −1.", "The following capture's numbers are only for information, and aren't settled, since one of its two states isn't counted as stable. At a charge of 0 the defect can capture an electron from the conduction-band bottom, which frees 0.41 eV. The atoms then move, by 4.0 amu^½ Å in mass-weighted distance, and give 0.17 eV to phonons, so the emission peaks at 0.24 eV. Of that relaxation, 0.07 eV is the correction for the cell's size, mostly for the ions' polarisation beyond it. The motion and its forces are only those within the cell. By the forces that set off that motion, the phonons' mean energy is 13 meV, and so the Huang–Rhys factor is 13. That makes the band 0.11 eV wide at half its height in the cold, and 0.22 eV at 300 K. The two states' parabolas cross 0.09 eV up, which is the classical barrier to capture without light. Any error in HSE06's gap passes into these energies. This capture is at the level (0/−1), 0.31 eV above the valence-band top and 0.41 eV below the conduction-band bottom. That isn't among the levels above, since the state at a charge of 0 misses being stable by 0.10 eV where it comes nearest. In that state, with one unpaired electron, it has 1 Se at 2.30 Å, and one Se atom has moved 1.0 Å away from it.", "That near the valence-band top, and at so high a charge, (+3/+1) may not lie in the gap at all, given the error of the correction for the cell's size. The search stops at a charge of +3, though the defect may have more electrons to lose. So a level may be missing where the Fermi level is low."], "on DD-RSH-CAM": ["Our DFT code then relaxed the perfect cell and six of the defect's structures in DD-RSH-CAM, on the same lattice but without dispersion forces. The perfect cell's atoms hardly moved. The valence-band top is the perfect cell's highest level, moved by DD-RSH-CAM's step from its k-point to the true top, and the gap of 0.5 eV is DD-RSH-CAM's by our DFT code. DD-RSH-CAM's share of exact exchange falls from 100% at short range to 6% at long range, which is the inverse of the crystal's electronic permittivity, and is half way between at 0.4 Å.", "At each structure's end our DFT code searched for a lower electronic state, with the net spin free. The atoms were held in that search, so it can miss a state that is lower only once they have moved. For the states that count it found none more than 0.03 eV lower.", "With r²SCAN+rVV10, VASP also relaxed the states that are stable or nearly so in a larger supercell, of 128 atoms whose images lie 17.4 Å apart, and corrected them likewise. That changed their energies by +0.12 eV at +3, +0.12 eV at +2, +0.20 eV at +1, +0.22 eV at 0 and +0.16 eV at −1. In that cell they and the perfect crystal were last relaxed with four k-points in place of one, which by itself changed their energies by up to 0.05 eV, except that a state with a trapped or a widely spread carrier kept one, and takes that change from a state without it. DD-RSH-CAM wasn't run in that cell, and its energies at those charges are given the same changes. Any other charge takes the change of the nearest one that was repeated.", "As the Fermi level rises through the gap, the defect's charge goes from +3 to +1, then −1. (+3/+1) lies 0.08 eV above the valence-band top and 0.45 eV below the conduction-band bottom. It takes more than one electron at once, but there the charge +2 lies 0.00 eV higher, so near that a negative U isn't shown. (+1/−1) lies 0.31 eV above the valence-band top and 0.23 eV below the conduction-band bottom. It takes more than one electron at once, but there the charge 0 lies 0.09 eV higher, so near that a negative U isn't shown.", "Counting from the valence-band top, the study from r²SCAN+rVV10's energies, in HSE06's gap of 0.7 eV, has (+3/+1) at 0.14 eV; (+1/−1) at 0.40 eV. That puts (+3/+1) 0.58 eV and (+1/−1) 0.32 eV below HSE06's conduction-band bottom.", "At a charge of −1, it has 1 Se at 2.32 Å and 3 Pb at 2.80 Å, and one Se atom has moved 1.1 Å away from it. At a charge of +1, it has 3 Se at 2.54 to 2.67 Å and 1 Pb at 2.80 Å, and one Pb atom has moved 1.0 Å away from it. At a charge of +3, it has 4 Se at 2.50 to 2.66 Å and 2 Pb at 2.96 Å.", "The defect's own relaxation in DD-RSH-CAM gained 0.02 eV at +3, 0.01 eV at +2, 0.01 eV at +1, 0.01 eV at 0 and 0.01 eV at −1.", "The following capture's numbers are only for information, and aren't settled, since one of its two states isn't counted as stable. At a charge of 0 the defect can capture an electron from the conduction-band bottom, which frees 0.32 eV. The atoms then move, by 3.9 amu^½ Å in mass-weighted distance, and give 0.15 eV to phonons, so the emission peaks at 0.17 eV. Of that relaxation, 0.06 eV is the correction for the cell's size, mostly for the ions' polarisation beyond it. The motion and its forces are only those within the cell. By the forces that set off that motion, the phonons' mean energy is 12 meV, and so the Huang–Rhys factor is 13. That makes the band 0.10 eV wide at half its height in the cold, and 0.21 eV at 300 K. The two states' parabolas cross 0.05 eV up, which is the classical barrier to capture without light. Any error in DD-RSH-CAM's gap passes into these energies. This capture is at the level (0/−1), 0.22 eV above the valence-band top and 0.32 eV below the conduction-band bottom. That isn't among the levels above, since the state at a charge of 0 misses being stable by 0.09 eV where it comes nearest. In that state, with one unpaired electron, it has 1 Se at 2.31 Å, and one Se atom has moved 1.0 Å away from it.", "That near the valence-band top, and at so high a charge, (+3/+1) may not lie in the gap at all, given the error of the correction for the cell's size. The search stops at a charge of +3, though the defect may have more electrons to lose. So a level may be missing where the Fermi level is low."]}, "run_times": ["HSE06 single point, with a search for lower states, in our DFT code, 2 runs (54 to 55 atoms): 208 to 355 s each on 8 vCPUs (AMD EPYC, Intel Xeon).", "HSE06 relaxation, with a search for lower states, in our DFT code, 7 runs (54 to 55 atoms): 107 to 1,274 s each on 8 vCPUs (AMD EPYC, Intel Xeon).", "HSE06 band edges of the host in our DFT code (2 atoms): 6 s on 16 vCPUs (AMD EPYC).", "DD-RSH-CAM single point, with a search for lower states, in our DFT code, 2 runs (54 to 55 atoms): 214 to 393 s each on 8 vCPUs (AMD EPYC, Intel Xeon).", "DD-RSH-CAM relaxation, with a search for lower states, in our DFT code, 7 runs (54 to 55 atoms): 129 to 1,839 s each on 8 vCPUs (AMD EPYC, Intel Xeon).", "DD-RSH-CAM band edges of the host in our DFT code (2 atoms): 6 s on 16 vCPUs (AMD EPYC).", "HSE06 single point of a reference in our DFT code (2 atoms): 28 s on 8 vCPUs (AMD EPYC).", "r²SCAN+rVV10 single point, with a search for lower states, in our DFT code, 4 runs (54 to 55 atoms): 60 to 122 s each on 8 vCPUs (AMD EPYC, Intel Xeon).", "r²SCAN+rVV10 single point of a reference in our DFT code (2 atoms): 7 s on 8 vCPUs (Intel Xeon).", "G₀W₀ of the host in our DFT code (2 atoms): 42 s on 16 vCPUs (Intel Xeon).", "G₀W₀ of a doped supercell in our DFT code, 2 runs (55 atoms): 91 to 396 s each on 16 vCPUs (AMD EPYC, Intel Xeon)."]}